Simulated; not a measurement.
{"formula": "Ca2Pt3AuGa4", "space_group": "P-4m2", "property": "electric field gradients and quadrupole couplings", "method": {"name": "r²SCAN", "program": "dft", "known_error": "These runs use's own PAW data, which differ from the ground state's."}, "notes": ["The gradients are for atoms at rest. Vzz is the tensor's principal value of largest size. A coupling is the size of eQVzz/h, for the isotope's tabulated quadrupole moment Q (Stone, IAEA, INDC(NDS)-0833, 2021). A site's number counts its element's sites in the structure's order.", "Spin–orbit coupling is left out, which can move the gradients at and beside Pt and Au. In our tests it moved some heavy elements' by next to nothing, and Bi's in Bi₂Se₃ by over half."], "structure": {"cell": {"a": 4.331, "c": 10.235}, "sites": [["Ca", "2g", 0, 0.5, 0.2511], ["Pt", "1a", 0, 0, 0], ["Pt", "2g", 0, 0.5, 0.629], ["Au", "1b", 0.5, 0.5, 0], ["Ga", "1c", 0.5, 0.5, 0.5], ["Ga", "1d", 0, 0, 0.5], ["Ga", "2g", 0, 0.5, 0.8684]], "relaxed_in": "r²SCAN", "starting_structure": "a calculated one from the Alexandria database"}, "values": {"sites": {"Ca": {"Vzz_1e21_V_per_m2": 1.1, "asymmetry": 0.26, "isotope": "43Ca", "quadrupole_coupling_size_MHz": 1.09, "highest_NQR_line_MHz": 0.231}, "Pt1": {"Vzz_1e21_V_per_m2": 9.89, "asymmetry": 0.0}, "Pt2": {"Vzz_1e21_V_per_m2": -5.31, "asymmetry": 0.08}, "Au": {"Vzz_1e21_V_per_m2": 16.7, "asymmetry": 0.0, "Vzz_axis": "along c", "isotope": "197Au", "quadrupole_coupling_size_MHz": 220, "highest_NQR_line_MHz": 110}, "Ga1": {"Vzz_1e21_V_per_m2": -0.98, "asymmetry": 0.0, "isotope": "69Ga", "quadrupole_coupling_size_MHz": 4.06, "highest_NQR_line_MHz": 2.03}, "Ga2": {"Vzz_1e21_V_per_m2": -1.26, "asymmetry": 0.0, "isotope": "69Ga", "quadrupole_coupling_size_MHz": 5.19, "highest_NQR_line_MHz": 2.6}, "Ga3": {"Vzz_1e21_V_per_m2": -4.03, "asymmetry": 0.77, "isotope": "69Ga", "quadrupole_coupling_size_MHz": 16.7, "highest_NQR_line_MHz": 9.12}}}, "ground_state": {"method": "r²SCAN", "program": "dft", "energy_above_hull_meV_per_atom": 16, "magnetic_order": "none"}, "notes_on_the_results": {"notes": ["By Löwdin's projections in the DFT code, Au's d orbitals hold 9.59 electrons, and dxy + dx²−y² − (dxz + dyz)/2 − dz² is −0.01, with z along the axis of Vzz. These counts move charge from anions to cations, so they compare only between sites with like neighbours, and to about 0.03 electron. A positive imbalance makes Vzz more positive, but uneven p orbitals, which aren't counted, often outweigh it.", "The gradient at Pt1 and Pt2 is what is left of large parts that cancel.", "The gradient at Au is less sure than the known error says. Those of linear gold(I) were 11 to 38% too small, and those of square-planar gold(III) up to 1.9 mm/s off, most of all where the measured one is near zero.", "At Ca, Pt1, Pt2, Ga1, Ga2 and Ga3, a coarser mesh of k-points may change the gradient by up to a quarter, or by 0.04 × 10²¹ V/m² where it is small.", "We haven't compared a gradient at Pt1 and Pt2 with measurement, so the known error doesn't cover it."]}, "run_times": {"this_property": ["r²SCAN single point with electric field gradients (10 atoms, 2,048 k-points): 97 s on 4 vCPUs (Intel Xeon).", "r²SCAN single point with electric field gradients on a coarser k-mesh as a check (10 atoms, 968 k-points): 68 s on 4 vCPUs (Intel Xeon).", "r²SCAN single point (10 atoms, 486 k-points): 43 s on 4 vCPUs (AMD EPYC).", "Together these used 14 vCPU-minutes."]}}